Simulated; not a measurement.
{"formula": "RbMnO2", "space_group": "P-1", "property": "relaxed structure and formation energy", "method": {"name": "r²SCAN+U (U = 1.7 eV on Mn)", "program": "dft", "known_error": "On oxides and halides with a U in our tests, it missed measured formation enthalpies by 0.03 eV per atom and volumes by 1% on average. Its competing phases and elements may have used any of our builds. Put on one zero, their energies agreed within 0.13 meV per atom in nine of ten, but about one magnetic run in fifty ended in another state."}, "notes": ["A learned potential took the relaxation's first steps, and DFT finished it. No distortion of lower symmetry was looked for, except any that an order of spins or orbitals brings, so the crystal may be unstable against one.", "The hull is built from a list of measured and predicted phases of these elements, in the same method. Most of those were relaxed by a learned potential and then loosely by DFT, which in a few left the potential's cell as it was.", "The energies of the metals with a U, and of O₂, F₂ and Cl₂, each have a shift that is fitted to measured formation enthalpies.", "A label such as Rb1 counts that element's sites, in the structure's order.", "The formation energy is relative to bcc Rb, Mn's fitted energy and O₂'s fitted energy.", "Its gap is called direct or indirect in the zone of the magnetic cell, which is twice as large as the crystal's primitive cell and folds its bands.", "In our tests on oxides, the gap in r²SCAN with a U missed measured ones by 0.5 eV on average, and was about as often too wide as too narrow.", "r²SCAN+U can choose the wrong magnetic order, or give one to a crystal that really has none."], "caution": "Some of these results are doubtful; see the notes after them.", "values": {"formation_energy_eV_per_atom": -1.931, "energy_above_hull_meV_per_atom": 0, "band_gap_eV": 2.74, "gap_is_direct": false, "least_direct_gap_eV": 2.77, "density_g_per_cm3": 4.16, "volume_Å3_per_atom": 17.2, "magnetic_order": "antiferromagnetic", "kind_of_order_is_decided_in_this_method": true, "net_moment_μB_per_formula_unit": 0.0, "dimensions_of_bonding": 3, "is_polar": false, "nearest_neighbours_Å": {"Mn–O": 1.89, "Rb–O": 2.76}, "neighbours": {"Rb1": "6 O at 2.78 to 3.04 Å", "Rb2": "6 O (5 at 2.76 to 2.94 and 1 at 3.33 Å)", "Rb3": "6 O at 2.78 to 3.28 Å", "Mn1, Mn2 and Mn3": "5 O (4 at 1.89 to 1.94 and 1 at 2.21 to 2.32 Å) [distorted MnO₅ square pyramid]", "O1 and O3": "2 Mn at 1.91 to 1.93 Å (95 to 96° apart) and 4 Rb at 2.78 to 3.28 Å", "O2": "2 Mn at 1.89 and 1.90 Å (97° apart) and 3 Rb (1 at 2.76, 1 at 2.83 and 1 at 2.85 Å)", "O4 and O5": "3 Mn (2 at 1.92 to 1.94 and 1 at 2.21 to 2.25 Å, the nearest two 94° apart) and 2 Rb at 2.78 to 2.94 Å", "O6": "3 Mn (1 at 1.91, 1 at 1.93 and 1 at 2.32 Å, the nearest two 95° apart) and 3 Rb (1 at 2.79, 1 at 3.07 and 1 at 3.33 Å)"}, "shortest_distances_of_other_pairs_Å": {"Mn–Mn": 2.83, "Rb–Mn": 3.21, "Rb–Rb": 3.4}, "lowest_mixture_of_other_formulas": [{"formula": "Rb3MnO4", "space_group": "Pnma", "share_of_atoms": 0.667, "formation_energy_eV_per_atom": -1.792, "structure_is_by_analogy": true}, {"formula": "MnO", "space_group": "Fm-3m", "share_of_atoms": 0.333, "formation_energy_eV_per_atom": -1.97, "structure_is_from": "the Materials Project"}], "energy_above_that_mixture_meV_per_atom": -80}, "structure": {"cell": {"a": 6.564, "b": 7.725, "c": 8.498, "alpha": 77.54, "beta": 88.49, "gamma": 78.83}, "sites": [["Rb", "2i", 0.0191, 0.457, 0.2673], ["Rb", "2i", 0.1535, 0.1113, 0.6185], ["Rb", "2i", 0.1724, 0.1291, 0.0288], ["Mn", "2i", 0.4016, 0.6729, 0.0487], ["Mn", "2i", 0.404, 0.6764, 0.3816], ["Mn", "2i", 0.4156, 0.6777, 0.7144], ["O", "2i", 0.2128, 0.763, 0.2007], ["O", "2i", 0.2277, 0.7686, 0.5365], ["O", "2i", 0.2284, 0.7772, 0.8626], ["O", "2i", 0.3888, 0.3807, 0.4464], ["O", "2i", 0.3897, 0.382, 0.1075], ["O", "2i", 0.3968, 0.3734, 0.7794]], "relaxed_in": "r²SCAN+U (U = 1.7 eV on Mn)", "before_relaxation": {"source": "a calculated one from the Materials Project", "space_group": "P-1", "cell": {"a": 6.552, "b": 7.738, "c": 8.496, "alpha": 77.13, "beta": 88.58, "gamma": 78.77}, "sites": [["Rb", "2i", 0.0192, 0.4576, 0.2661], ["Rb", "2i", 0.1569, 0.1111, 0.6187], ["Rb", "2i", 0.1751, 0.1288, 0.0308], ["Mn", "2i", 0.4004, 0.6739, 0.049], ["Mn", "2i", 0.4025, 0.6771, 0.3819], ["Mn", "2i", 0.4147, 0.678, 0.7147], ["O", "2i", 0.2113, 0.7632, 0.2006], ["O", "2i", 0.2263, 0.7694, 0.5362], ["O", "2i", 0.2264, 0.7757, 0.8627], ["O", "2i", 0.3901, 0.3824, 0.4459], ["O", "2i", 0.3912, 0.3838, 0.1068], ["O", "2i", 0.3981, 0.3744, 0.7788]]}}, "notes_on_the_results": {"notes": ["Through its 5 O, each Mn shares edges with 4 Mn. That count leaves out Rb.", "Another structure of this formula, one built by analogy with a form of RbCrO₂, in space group C2/m, lies 99 meV per atom above the crystal.", "The relaxed crystal is itself among the listed phases, one from the Materials Project, and the Materials Project or the COD lists a sample in its space group.", "Occupations of the d shells' natural orbitals, out of 1 for each spin, with U = 1.7 eV on Mn: Mn1, majority 1.00, 0.99 × 2, 0.96, 0.48 and minority 0.27, 0.13, 0.10, 0.09 × 2; Mn2, majority 1.00, 0.99 × 2, 0.96, 0.48 and minority 0.27, 0.12, 0.10, 0.09, 0.08; Mn3, majority 1.00, 0.99 × 2, 0.96, 0.48 and minority 0.28, 0.12, 0.10 × 2, 0.08.", "The electrons with a U may settle in several states, and this is the lowest that a search found in this cell."]}, "run_times": {"relaxation_and_ground_state": ["The learned potential PET-OMat, first guess at the structure, which DFT may not use (24 atoms): 14 s on 4 vCPUs (AMD EPYC).", "r²SCAN+U single point, 57 runs (spin-polarised): from 9 s (24 atoms, 24 k-points, light settings) to 80 s (48 atoms, 48 k-points) on 16 vCPUs (AMD EPYC), summing to 18 min.", "r²SCAN+U search for the lowest filling of the orbitals (24 atoms, 8 k-points, spin-polarised, light settings): 2.0 min on 4 vCPUs (AMD EPYC).", "r²SCAN+U search for the lowest filling of the orbitals (48 atoms, 6 k-points, spin-polarised, light settings): 25 s on 16 vCPUs (AMD EPYC).", "r²SCAN+U relaxation, 5 runs (spin-polarised): from 23 s (24 atoms, 24 k-points, 5 steps) to 70 s (24 atoms, 24 k-points, 6 steps) on 16 vCPUs (AMD EPYC), summing to 3.5 min.", "r²SCAN+U single point with band energies, 3 runs (48 atoms, 48 k-points, spin-polarised): from 78 s (bands at 15 k-points) to 2.2 min (bands at 70 k-points) on 16 vCPUs (AMD EPYC), summing to 5.1 min.", "Together these used 7.3 vCPU-hours."]}}